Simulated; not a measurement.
{"formula": "Ba2SiSe4", "space_group": "Ama2", "property": "band gap", "method": {"name": "HSE06, without phonons or spin–orbit coupling, but for the values that name the coupling", "program": "dft", "known_error": "In our tests on 150 semiconductors to which it gave 1 to 4 eV, HSE06 missed the measured gap by 0.3 eV on average, and was up to about 1 eV too narrow in ionic ones."}, "notes": ["In our tests on 16 gaps under 4 eV, HSE06 with the coupling was 0.2 eV narrower than measured on average, and it can be 1 eV narrower in an ionic crystal.", "Coordinates of k are in the reciprocal axes of the conventional cell."], "caution": "The crystal's structure or ground state is in some doubt; see the notes after the results.", "values": {"band_gap_eV": 3.48, "gap_type": "indirect", "valence_top_at": "zone-boundary point k = (0.5, 0.5, 0.5)", "conduction_bottom_at": "zone-boundary point k = (0, 1, 0)", "least_direct_gap_eV": 3.54, "least_direct_gap_at": "zone-boundary point k = (0, 1, 0)", "band_gap_with_spin_orbit_eV": 3.4}, "structure": {"cell": {"a": 10.516, "b": 10.89, "c": 7.701}, "sites": [["Ba", "4a", 0, 0, 0], ["Ba", "4b", 0.25, 0.1855, 0.4419], ["Si", "4b", 0.25, 0.2772, 0.9598], ["Se", "4b", 0.25, 0.0911, 0.823], ["Se", "4b", 0.25, 0.4203, 0.7409], ["Se", "8c", 0.0703, 0.2917, 0.1252]], "relaxed_in": "r²SCAN+rVV10", "starting_structure": "a calculated one from the Open Quantum Materials Database"}, "ground_state": {"method": "r²SCAN+rVV10", "program": "dft", "energy_above_hull_meV_per_atom": 56, "band_gap_eV": 2.95, "magnetic_order": "none"}, "notes_on_the_results": {"notes": ["The gap with spin–orbit coupling is HSE06's, less the 0.08 eV that the coupling takes from the gap in r²SCAN on this structure.", "The remaining notes are on the crystal's structure and ground state.", "The crystal lies 56 meV per atom above another structure of this formula, one from the Materials Project in space group P2_1/m."]}, "run_times": {"this_property": ["HSE06 single point with band energies (14 atoms, 32 k-points, bands at 2 k-points): 37 s on 16 vCPUs (AMD EPYC).", "r²SCAN single point, 2 runs (14 atoms): 8 s (32 k-points) and 15 s (96 k-points) on 4 vCPUs (AMD EPYC).", "r²SCAN single point with band energies (14 atoms, 32 k-points, bands at 55 k-points): 18 s on 16 vCPUs (AMD EPYC).", "r²SCAN single point with band energies, 2 runs (14 atoms, 32 k-points): 11 s (bands at 10 k-points) and 16 s (bands at 19 k-points) on 4 vCPUs (AMD EPYC).", "r²SCAN+SOC single point with band energies (14 atoms, 32 k-points, with a search for the band edges over many further k-points): 1.8 min on 16 vCPUs (AMD EPYC).", "Together these used 46 vCPU-minutes.", "Of these, the runs added for a study of the band edges with spin–orbit coupling (methods run: r²SCAN, r²SCAN+SOC) used 36 vCPU-minutes.", "A calculation may also rest on runs that weren't added for it."]}}